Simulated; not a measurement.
{"formula": "NbNi2Zn2", "space_group": "Cmmm", "property": "plasma frequency and Fermi velocity", "method": {"name": "r²SCAN", "program": "The DFT code and BoltzTraP2 26.3.1", "known_error": "In our tests on 28 metals, its plasma frequencies missed the measured ones by 13% in the median and were mostly too high, most of all in the magnets Fe and FeSn, at 1.7 and 2.6 times the measured."}, "notes": ["BoltzTraP2 interpolated the bands from 1296 irreducible k-points. The sums over the Fermi surface are at 300 K, without spin–orbit coupling. The plasma frequency is Drude's, unscreened. All electrons are taken to have one mean free path λ, which isn't calculated. Correlations that make electrons heavier are left out."], "values": {"plasma_frequency_eV": 5.33, "rms_fermi_velocity_1e5_m_per_s": 5.17, "resistivity_times_mean_free_path_1e-16_ohm_m2": 9.69, "lowest_plasma_frequency_eV": 4.83, "highest_plasma_frequency_eV": 5.72, "resistivity_times_mean_free_path_along_best_axis_1e-16_ohm_m2": 8.06, "resistivity_times_mean_free_path_along_worst_axis_1e-16_ohm_m2": 12.7}, "structure": {"cell": {"a": 2.695, "b": 18.362, "c": 2.744}, "sites": [["Nb", "2a", 0, 0, 0], ["Ni", "4j", 0, 0.3982, 0.5], ["Zn", "4i", 0, 0.1874, 0]], "relaxed_in": "r²SCAN", "starting_structure": "a calculated one from the Alexandria database"}, "ground_state": {"method": "r²SCAN", "program": "dft", "energy_above_hull_meV_per_atom": 117, "magnetic_order": "none"}, "notes_on_the_results": {"notes": ["The plasma frequency is 5.72 eV along a, 5.41 along c and 4.83 along b, with a root mean square of 5.33. On their own k-mesh, these sums have 0.55 states per eV and atom at the Fermi level.", "The resistivity times λ is 8.06 × 10⁻¹⁶ Ω m² along a, 9.40 along c and 12.7 along b, with a harmonic mean of 9.69."]}, "run_times": {"this_property": ["r²SCAN single point with band energies, 4 runs (5 atoms, 630 k-points): from 23 s (bands at 206 k-points) to 30 s (bands at 320 k-points) on 4 vCPUs (Intel Xeon), summing to 1.8 min.", "r²SCAN single point with band energies (5 atoms, 630 k-points, bands at 1,296 k-points): 12 s on 16 vCPUs (Intel Xeon).", "BoltzTraP2, band interpolation and Boltzmann transport, 3 runs (5 atoms): from 9 s (7 bands, 206 irreducible k-points) to 17 s (7 bands, 1,296 irreducible k-points) on 4 vCPUs (AMD EPYC), summing to 36 s.", "Together these used 13 vCPU-minutes."]}}